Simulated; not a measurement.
{"formula": "LaPt5Si3", "space_group": "Cmcm", "property": "optical response and colour of a metal", "method": {"name": "r²SCAN", "program": "dft", "known_error": "In our tests on 21 metals, its reflectance near 633 nm missed the measured one by 4 percentage points in the median, but by 19 to 28 in copper, TiN and AuAl₂, and in an earlier test by 38 in VN."}, "notes": ["The spectrum is that of independent particles, without local fields or spin–orbit coupling. The free electrons' damping isn't calculated, but taken as 0.1 eV. The transitions between bands are smeared by 0.1 eV, and their lifetimes, which would smooth peaks and dips, are left out.", "A reflectance is a flat surface's at normal incidence, and the colour is that of its mirror reflection in daylight. They and ε are means over polarisations. The film is free-standing and has that mean ε, and the sunlight is AM1.5G. The sphere is far smaller than the wavelength, and a value for a range is a mean over photon energy.", "r²SCAN misplaces the f levels of La, so the transitions from or to them are unreliable.", "The lowest plasmon is taken as the first energy at which ε₁ rises through zero with an ε₂ under 2, or under 5 if that zero is sharp. The strongest peak of energy loss can lie far higher. Over 8 eV ε₁ often grazes zero, so the plasmon can be many eV wide, and another zero could have counted. Its energy hasn't been tested against measurement."], "values": {"unscreened_plasma_energy_of_free_electrons_eV": 3.15, "least_unscreened_plasma_energy_over_polarisations_eV": 2.57, "polarisation_of_plasmon_and_onset": "along a", "lowest_plasmon_eV": 16.02, "interband_onset_eV": null, "reflectance_percent": {"450 nm": 42, "550 nm": 47, "633 nm": 49, "650 nm": 49}, "permittivity_at_633_nm": {"ε1": 3.4, "ε2": 18}, "interband_ε2": {"0.5 eV": 35, "0.75 eV": 31, "1 eV": 28, "1.25 eV": 26, "1.5 eV": 22, "2 eV": 18, "3 eV": 12, "5 eV": 8.3}, "colour_CIELAB": {"L*": 74, "a*": 0, "b*": 5, "C*": 5}, "sunlight_absorbed_by_an_opaque_piece_percent": 48, "daylight_through_a_10_nm_film_percent": 29, "width_of_hyperbolic_range_eV": 0.0, "absorption_of_a_small_sphere_in_water_um2_per_um3": {"400 to 700 nm": 15, "700 to 1350 nm": 5.7}, "mean_interband_ε2_from_800_to_2500_nm": 28}, "structure": {"cell": {"a": 3.938, "b": 12.447, "c": 12.737}, "sites": [["La", "4c", 0, 0.1567, 0.25], ["Pt", "4a", 0, 0, 0], ["Pt", "8f", 0, 0.2087, 0.5812], ["Pt", "8f", 0, 0.4521, 0.1455], ["Si", "4c", 0, 0.8847, 0.25], ["Si", "8f", 0, 0.3857, 0.5372]], "relaxed_in": "r²SCAN", "starting_structure": "a calculated one from the Alexandria database"}, "ground_state": {"method": "r²SCAN", "program": "dft", "energy_above_hull_meV_per_atom": 67, "magnetic_order": "none"}, "notes_on_the_results": {"notes": ["The free electrons' plasma energy is 3.15 eV (3.9 along a, 2.6 along b and 2.8 along c). The plasmon is given for light polarised along a, where the crystal conducts best. That polarisation's ε₁ first rises through zero at 1.51 eV, but with an ε₂ of 16 that is too damped to count as a plasmon. The lowest zero that is sharp, or has little loss, is the plasmon at 16.02 eV.", "For light polarised along a, the ε₂ of the transitions between bands is already over 1 at 0.3 eV, the lowest energy that is looked at, so no onset is given. A clear window, in which it stays under 1 just above the plasmon, is looked for only where the plasmon lies under 5 eV.", "At 633 nm, depending on the polarisation, it reflects 45% along a, 53% along b and 49% along c, a contrast of 8 points.", "The absorption of a small sphere of it in water has no strong, clear peak between 0.5 and 5 eV, but rises to 49 μm² per μm³ by 5 eV. The sphere's plasmon needs ε₁ near −3.5 and a small ε₂.", "From 0.41 eV to 1.77 eV, ε₁ is negative for one polarisation and positive for another, and that is the widest of several such stretches. But to count as hyperbolic it has to be larger in size than ε₂ in both, and no such range is 0.05 eV wide. Within that stretch it comes nearest at 0.92 eV, where ε is −14 + 29i along a, 14 + 39i along b and 16 + 23i along c."]}, "run_times": {"this_property": ["r²SCAN single point with independent-particle optics (18 atoms, 192 k-points, 281 bands, k·p interpolation between the k-points): 1.8 min on 16 vCPUs (AMD EPYC)."]}}